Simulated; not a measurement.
{"formula": "Mn5Fe5Si6", "space_group": "Amm2", "property": "plasma frequency and Fermi velocity", "method": {"name": "r²SCAN", "program": "The DFT code and BoltzTraP2 26.3.1", "known_error": "In our tests on 28 metals, its plasma frequencies missed the measured ones by 13% in the median and were mostly too high, most of all in the magnets Fe and FeSn, at 1.7 and 2.6 times the measured."}, "notes": ["BoltzTraP2 interpolated the bands from 464 irreducible k-points. The sums over the Fermi surface are at 300 K, without spin–orbit coupling. The plasma frequency is Drude's, unscreened. All electrons are taken to have one mean free path λ, which isn't calculated. Correlations that make electrons heavier are left out.", "These are the figures of the magnetic order that is given, and can change much with that order.", "The remaining notes are on the crystal's structure and ground state.", "r²SCAN puts the magnetic metals Cr, Fe and Co too low in energy beside many of their compounds, so one that has been made can seem unstable, most of all where that element is among its competing phases.", "r²SCAN can give a metal moments that are too large, or that the real one lacks, and can choose the wrong order."], "caution": "The crystal's structure or ground state is in some doubt; see the notes after the results.", "structure": {"cell": {"a": 4.691, "b": 11.799, "c": 6.949}, "sites": [["Mn", "2a", 0, 0, 0], ["Mn", "4d", 0, 0.1163, 0.362], ["Mn", "4e", 0.5, 0.1173, 0.1283], ["Fe", "2b", 0.5, 0, 0.4961], ["Fe", "8f", 0.2496, 0.1692, 0.748], ["Si", "2a", 0, 0, 0.6486], ["Si", "2b", 0.5, 0, 0.8394], ["Si", "4d", 0, 0.2015, 0.0441], ["Si", "4e", 0.5, 0.197, 0.4493]], "relaxed_in": "r²SCAN", "starting_structure": "a calculated one from the Materials Project"}, "values": {"plasma_frequency_eV": 3.15, "rms_fermi_velocity_1e5_m_per_s": 2.89, "resistivity_times_mean_free_path_1e-16_ohm_m2": 17.8, "lowest_plasma_frequency_eV": 2.58, "highest_plasma_frequency_eV": 3.98, "resistivity_times_mean_free_path_along_best_axis_1e-16_ohm_m2": 10.6, "resistivity_times_mean_free_path_along_worst_axis_1e-16_ohm_m2": 29.8, "spin_polarisation_of_current_percent": 53}, "ground_state": {"method": "r²SCAN", "program": "dft", "energy_above_hull_meV_per_atom": 10, "magnetic_order": "ferromagnetic"}, "notes_on_the_results": {"notes": ["The plasma frequency is 3.98 eV along a, 2.70 along b and 2.58 along c, with a root mean square of 3.15.", "The resistivity times λ is 10.6 × 10⁻¹⁶ Ω m² along a, 24.6 along b and 29.8 along c, with a harmonic mean of 17.8.", "The mean plasma frequency is 2.76 eV for the majority spin and 1.52 eV for the minority spin, which add in squares. In these sums the two spins have 0.15 and 0.40 states per eV and atom, with root-mean-square velocities of 4.86 and 1.63 × 10⁵ m/s. With one relaxation time, the current's spin polarisation is 53%, in favour of the majority spin.", "The remaining notes are on the crystal's structure and ground state.", "Learned potentials relaxed some other structures of this formula and put them higher, and DFT didn't calculate them, so one may still be lower."]}, "run_times": {"this_property": ["r²SCAN single point with band energies, 6 runs (16 atoms, 504 k-points, spin-polarised): from 50 s (bands at 74 k-points) to 1.7 min (bands at 320 k-points) on 16 vCPUs (AMD EPYC), summing to 7.9 min.", "BoltzTraP2, band interpolation and Boltzmann transport, 3 runs (16 atoms, 16 bands): from 4 s (74 irreducible k-points) to 7 s (464 irreducible k-points) on 4 vCPUs (AMD EPYC), summing to 16 s.", "Together these used 2.1 vCPU-hours."]}}